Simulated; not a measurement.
{"formula": "Ti5Ge3", "space_group": "P6_3/mcm", "property": "relaxed structure and ground state", "method": {"name": "r²SCAN0", "program": "dft", "in_general": "The crystal is relaxed with density functional theory in a plane-wave PAW code, using r²SCAN0, a hybrid of r²SCAN with a quarter of exact exchange, with spin. DFT starts from a learned potential's guess (PET-MAD or PET-OMat) where that lies near the starting structure, and from the starting structure too where the guess goes far. A few collinear magnetic orders are tried wherever a moment survives, and the relaxation keeps the starting symmetry unless such an order lowers it. All this is at 0 K, for perfectly ordered crystals, without zero-point energy, spin–orbit coupling, a Hubbard U or long-range dispersion forces. Here r²SCAN relaxes each crystal first and searches its magnetic orders. r²SCAN0 then relaxes it again on a coarser k-mesh, and its energy is corrected to the usual mesh by the change that r²SCAN shows between the two. In HSE06, where we tested it, that leaves an error of about 2 meV per atom in an insulator, and up to 20 in a metal. Where both functionals give a crystal no moments and a gap of over 0.15 eV, and r²SCAN shows that the coarser mesh displaces its structure, that is corrected in the same way."}, "notes": ["r²SCAN0 began from r²SCAN's result, and ran on a coarser k-mesh. Its energy is corrected to the usual mesh by the change that r²SCAN shows between the two, which in a metal leaves it uncertain by 5 to 20 meV per atom."], "caution": "Some of these results are doubtful; see the notes after them.", "structure": {"cell": {"a": 7.498, "c": 5.187}, "sites": [["Ti", "4d", "1/3", "2/3", 0], ["Ti", "6g", 0.2521, 0, 0.25], ["Ge", "6g", 0.612, 0, 0.25]], "relaxed_in": "r²SCAN0", "starting_structure": "a measured one from the Crystallography Open Database", "before_relaxation": {"space_group": "P6_3/mcm", "cell": {"a": 7.537, "c": 5.223}, "sites": [["Ti", "4d", "1/3", "2/3", 0], ["Ti", "6g", 0.23, 0, 0.25], ["Ge", "6g", 0.6, 0, 0.25]]}}, "values": {"volume_Å3_per_atom": 15.78, "density_g_per_cm3": 6.01, "formation_energy_eV_per_atom": -0.757, "band_gap_eV": 0.0, "magnetic_order": "ferromagnetic", "net_spin_moment_μB_per_formula_unit": 1.12, "largest_atomic_spin_moment_μB": 0.56}, "measured": ["Measured at an unlisted temperature: a = 7.537 Å and c = 5.223 Å (Journal of Metals 3, 772, 1951; COD 1539020). The relaxed volume is 1.7% smaller. In the measured cell, the relaxed fractional coordinates put every atom within 0.17 Å of its measured place."], "notes_on_the_results": {"notes": ["Relaxed Ti₅Ge₃: space group P6_3/mcm, 16 atoms in the primitive cell, 15.78 Å³ per atom, 6.01 g/cm³", "Neighbours: Ti1 has 8 Ti (2 at 2.59 and 6 at 3.13 Å) and 6 Ge at 2.66 Å. Ti2 has 5 Ge (2 at 2.56, 1 at 2.70 and 2 at 2.79 Å) and 10 Ti (4 at 3.13, 4 at 3.21 and 2 at 3.27 Å). Ge has 9 Ti at 2.56 to 2.79 Å. The shortest Ge–Ge distance is 3.09 Å.", "Formation energy: −0.757 eV per atom, from ω-Ti (space group P6/mmm, ferrimagnetic in the lowest state that our search found in r²SCAN0, unlike the real metal; r²SCAN0 puts this form 99 meV per atom lower than hcp Ti) and Ge (space group Fd-3m).", "Magnetism: ferromagnetic, with a net moment of 1.12 μB per formula unit (μ₀M = 0.103 T). The moments within atomic spheres, whose radii are about 0.4 of each atom's shortest bond and so grow with it, are Ti1 0.56, Ti2 −0.08 μB. r²SCAN gives smaller moments or none. These came from a start with parallel high spins in r²SCAN0, which ended 8 meV per atom below its run from r²SCAN's state, before any atom moved. Opposed spins of that size weren't tried, so they may lie lower.", "The d or f electrons can settle in several states. Started with a U on them, they end 8 meV per atom lower than from the usual start, before r²SCAN0 moves any atom, and that state is given. The U itself isn't in the result. In a metal so small a difference may come from the coarse k-mesh, so the other state may be the lower. In a magnetic alloy or element, r²SCAN0 has several states of the d orbitals, and one of lower symmetry may lie below this one. In our tests in HSE06 one did in four of eight such metals, by 0.04 to 0.21 eV per atom.", "r²SCAN had relaxed the crystal to 16.02 Å³ per atom.", "Band gap (r²SCAN0): none, so it is a metal."], "on_the_method": {"caveats": ["The U itself isn't in the result. In a metal so small a difference may come from the coarse k-mesh, so the other state may be the lower. In a magnetic alloy or element, r²SCAN0 has several states of the d orbitals, and one of lower symmetry may lie below this one. In our tests in HSE06 one did in four of eight such metals, by 0.04 to 0.21 eV per atom."]}}, "run_times": {"this_calculation": ["r²SCAN single point, 14 runs (16 atoms): from 7 s (80 k-points) to 38 s (175 k-points, spin-polarised, light settings) on 4 vCPUs (AMD EPYC), summing to 4.2 min.", "r²SCAN single point, 5 runs (spin-polarised): from 9 s (16 atoms, 175 k-points, light settings) to 50 s (32 atoms, 100 k-points, light settings) on 16 vCPUs, summing to 2.4 min.", "r²SCAN relaxation (16 atoms, 175 k-points, 5 steps): 8 s on 16 vCPUs (AMD EPYC).", "r²SCAN0 single point (16 atoms, 80 k-points): 82 s on 16 vCPUs (AMD EPYC).", "r²SCAN0 single point, 2 runs (16 atoms, 80 k-points, spin-polarised): 2.9 to 11 min each on 32 vCPUs (AMD EPYC).", "r²SCAN0 relaxation (16 atoms, 80 k-points, spin-polarised, 5 steps): 20 min on 32 vCPUs (Intel Xeon).", "r²SCAN0 relaxation (16 atoms, 80 k-points, 6 steps): 5.8 min on 16 vCPUs (AMD EPYC).", "Together these used 21 vCPU-hours."]}}